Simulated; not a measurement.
{"formula": "Pd3Te4", "space_group": "R-3m", "property": "relaxed structure and formation energy", "method": {"name": "r²SCAN+rVV10", "program": "dft", "known_error": "On layered crystals in our tests, it missed measured formation enthalpies by 0.08 eV per atom and volumes by 1.9% on average. Its competing phases and elements may have used any of our builds. Put on one zero, their energies agreed within 0.13 meV per atom in nine of ten, but about one magnetic run in fifty ended in another state."}, "notes": ["A learned potential took the relaxation's first steps, and DFT finished it. No distortion of lower symmetry was looked for, except any that an order of spins or orbitals brings, so the crystal may be unstable against one.", "The values with spin–orbit coupling rest on a further run, with no atom moved. All the others leave it out.", "The hull is built from a list of measured and predicted phases of these elements, in the same method. Most of those were relaxed by a learned potential and then loosely by DFT, which in a few left the potential's cell as it was.", "In our tests the cohesive energies of 22 transition metals missed by 0.4 eV per atom on average, and a compound carries its elements' errors in proportion.", "The states at the Fermi level are averaged over about 0.1 eV.", "A label such as Pd1 counts that element's sites, in the structure's order.", "The formation energy is relative to fcc Pd (ferromagnetic in r²SCAN+rVV10, unlike the real metal; the moments lower that metal by about 10 meV per Pd atom) and trigonal Te."], "values": {"formation_energy_eV_per_atom": -0.332, "energy_above_hull_meV_per_atom": 32, "cohesive_energy_eV_per_atom": 3.67, "band_gap_eV": 0.0, "states_at_fermi_level_per_eV_per_atom": 0.38, "unenhanced_sommerfeld_coefficient_mJ_per_K2_per_mol_of_atoms": 0.89, "density_g_per_cm3": 8.46, "volume_Å3_per_atom": 23.26, "magnetic_order": "none", "formation_energy_with_spin_orbit_eV_per_atom": -0.325, "band_gap_with_spin_orbit_eV": 0.0, "states_at_fermi_level_with_spin_orbit_per_eV_per_atom": 0.4, "dimensions_of_bonding": 2, "is_polar": false, "nearest_neighbours_Å": {"Pd–Te": 2.62}, "neighbours": {"Pd1": "6 Te at 2.70 Å [PdTe₆ octahedron, angles 84 to 96°]", "Pd2": "3 Te at 2.62 Å and 3 Pd at 2.70 Å [3 more Te at 3.48 Å]", "Te1": "3 Pd at 2.70 Å", "Te2": "3 Pd at 2.62 Å"}, "lowest_mixture_of_other_formulas": [{"formula": "PdTe2", "space_group": "P-3m1", "share_of_atoms": 0.643, "formation_energy_eV_per_atom": -0.349, "structure_is_from": "the Materials Project"}, {"formula": "Pd3Te2", "space_group": "R32", "share_of_atoms": 0.357, "formation_energy_eV_per_atom": -0.389, "structure_is_from": "OQMD"}], "energy_above_that_mixture_meV_per_atom": 32}, "measured": ["Measured on Pd1.5Te2 (alloy): band gap 0 eV (a metal, no gap)."], "structure": {"cell": {"a": 4.025, "c": 34.811}, "sites": [["Pd", "3a", 0, 0, 0], ["Pd", "6c", 0, 0, 0.147], ["Te", "6c", 0, 0, 0.2939], ["Te", "6c", 0, 0, 0.4454]], "relaxed_in": "r²SCAN+rVV10", "before_relaxation": {"source": "a guess, made by putting other elements into another crystal's structure, and relaxing or resizing it with learned potentials", "space_group": "R-3m", "cell": {"a": 4.091, "c": 34.97}, "sites": [["Pd", "3a", 0, 0, 0], ["Pd", "6c", 0, 0, 0.1474], ["Te", "6c", 0, 0, 0.2949], ["Te", "6c", 0, 0, 0.4474]]}}, "notes_on_the_results": {"notes": ["Through its 6 Te, Pd1 shares edges with 6 Pd. Through its 3 Te, Pd2 shares corners with 6 Pd (Pd–Te–Pd 100°).", "The strongest bonds, judged by their lengths, form layers, and the shortest contact between those is Te–Te at 3.43 Å.", "Another structure of this formula, one built by analogy with a form of Ni₃Te₄, in space group C2/m, lies 20 meV per atom below the crystal. That structure has a formation energy of −0.351 eV per atom and 23.2 Å³ per atom, and is listed with 7 atoms in its primitive cell. On its own mesh of k-points, that structure's gap is zero in r²SCAN+rVV10.", "The relaxed crystal is itself among the listed phases, one built by analogy with a form of Pt₃Te₄.", "No lower state came from starting with parallel spins."]}, "run_times": {"relaxation_and_ground_state": ["The learned potential PET-MAD, first guess at the structure, which DFT may not use (7 atoms): 10 s on 4 vCPUs (AMD EPYC).", "r²SCAN+rVV10 single point, 4 runs (7 atoms): from 7 s (196 k-points, light settings) to 11 s (64 k-points, spin-polarised) on 4 vCPUs (AMD EPYC), summing to 37 s.", "r²SCAN+rVV10 relaxation, 2 runs (7 atoms, 6 steps): 10 s (338 k-points) and 17 s (675 k-points) on 16 vCPUs (AMD EPYC).", "r²SCAN+rVV10 single point with band energies (7 atoms, 338 k-points, bands at 140 k-points): 7 s on 16 vCPUs (AMD EPYC).", "r²SCAN+rVV10 single point with density of states (7 atoms, 98 k-points, 784-point k-mesh for the density of states): 12 s on 4 vCPUs (AMD EPYC).", "r²SCAN+rVV10+SOC single point with density of states (7 atoms, 98 k-points, 784-point k-mesh for the density of states): 16 s on 16 vCPUs (AMD EPYC).", "Together these used 17 vCPU-minutes."]}}